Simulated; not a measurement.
{"formula": "Na2Si2O5", "space_group": "P2_1/c", "property": "lattice thermal conductivity", "of": {"temperature_K": 600}, "method": {"name": "the phonons' Boltzmann equation with three-phonon, four-phonon and isotope scattering, and wave-like tunnelling between branches, on forces from r²SCAN", "program": "The DFT code, phono3py 4.13 and FourPhonon 1.3, with our own scripts for the force constants", "known_error": "In our test of r²SCAN near 300 K on 7 crystals with such strongly damped phonons, it was typically a factor of 1.4 from the measured value, and mostly too low."}, "notes": ["The conductivity is a mean over directions, for the perfect lattice as it is at 0 K, whether or not that survives to this temperature.", "The force constants were fitted to the forces in 70 randomly displaced supercells, with Born charges found by perturbation theory with r²SCAN.", "The strongest bonds set the cubic forces' share, which says little of a loosely held atom.", "The carriers' medians are weighted by the heat that each mode carries, and that of the free path needn't be the product of the other two. These medians follow whichever modes still carry the heat, so more scattering can raise them.", "The carriers' speed along a direction is only its part that way, and the figures that name no direction are of the mean.", "Branches are counted from the lowest at each wavevector.", "The phonons' mesh has 135 wavevectors, and a listed mode's share of the heat is that of all its equivalent wavevectors together. The modes nearest Γ also stand for the longer waves that the mesh misses, so their shares, and those of the lowest frequencies, depend on the mesh. The four-phonon rates are sampled at random, so the lifetime and share of a mode that is scattered mostly that way can be far off.", "Tunnelling between branches is in the conductivity, and is left out of the shares of the heat and of the medians.", "An element's sites are numbered in the order in which the structure lists them.", "Wavevectors q are in the reciprocal axes of the conventional cell.", "The remaining notes are on the crystal's structure and ground state.", "The gap in r²SCAN is typically 20 to 30% too narrow, by our tests."], "caution": "Some of these results are doubtful; see the notes after them.", "structure": {"cell": {"a": 8.109, "b": 4.835, "c": 12.255, "beta": 104.01}, "sites": [["Na", "4e", 0.1204, 0.2467, 0.0565], ["Na", "4e", 0.363, 0.7246, 0.5275], ["Si", "4e", 0.0975, 0.7031, 0.2232], ["Si", "4e", 0.4728, 0.6817, 0.8183], ["O", "4e", 0.0485, 0.1252, 0.7326], ["O", "4e", 0.1103, 0.7323, 0.5986], ["O", "4e", 0.2743, 0.7457, 0.8202], ["O", "4e", 0.4055, 0.244, 0.5629], ["O", "4e", 0.4837, 0.1469, 0.2865]], "relaxed_in": "r²SCAN", "starting_structure": "a measured one from the Crystallography Open Database"}, "values": {"conductivity_W_per_m_K": 2.4, "conductivity_by_axis_W_per_m_K": {"a": 2.7, "b": 3.0, "c": 1.4}, "principal_conductivities_W_per_m_K": [1.3, 2.7, 3.0], "isotopically_pure_conductivity_W_per_m_K": 2.4, "conductivity_in_100_nm_grains_W_per_m_K": 2.1, "conductivity_by_axis_within_one_100_nm_grain_W_per_m_K": {"a": 2.5, "b": 2.8, "c": 1.2}, "frequency_below_which_heat_is_carried_in_100_nm_grains_cm-1": {"50%": 82, "90%": 665}, "percent_of_heat_by_the_lowest_three_branches_in_100_nm_grains": 47, "lattice_thermal_diffusivity_mm2_per_s": 0.84, "isochoric_heat_capacity_MJ_per_m3_K": 2.8, "heat_carriers": {"median_free_path_nm": 7.0, "median_speed_km_per_s": 3.1, "median_lifetime_ps": 2.3, "percent_of_heat_capacity_that_carries_half_the_heat": 0.8}, "heat_carriers_along_the_best_direction": {"median_speed_km_per_s": 2.5, "median_lifetime_ps": 1.5, "percent_of_heat_capacity_that_carries_half_the_heat": 1.2}, "heat_carriers_along_the_worst_direction": {"median_speed_km_per_s": 2.2, "median_lifetime_ps": 3.4, "percent_of_heat_capacity_that_carries_half_the_heat": 0.17}, "frequency_below_which_heat_is_carried_cm-1": {"50%": 73, "90%": 614}, "percent_of_heat_by_frequency_cm-1": {"0 to 100": 65, "100 to 200": 10, "200 to 300": 4, "300 to 400": 2, "400 to 500": 5, "500 to 600": 3, "600 to 700": 4, "700 to 800": 3, "over 800": 5}, "percent_of_heat_by_branch": {"1": 17, "2": 24, "3": 12, "4": 5, "5": 6, "6": 2, "7 to 108": 33}, "modes_that_carry_the_most_heat": [{"branch": 2, "at": "q = (1/5, 0, 0)", "equivalent_wavevectors": 2, "frequency_cm-1": 34, "speed_km_per_s": 3.8, "lifetime_ps": 20, "percent_of_heat": 4.4}, {"branch": 2, "at": "q = (0, 1/9, 0)", "equivalent_wavevectors": 2, "frequency_cm-1": 34, "speed_km_per_s": 4.3, "lifetime_ps": 17, "percent_of_heat": 4.3}, {"branch": 1, "at": "q = (0, 1/9, 0)", "equivalent_wavevectors": 2, "frequency_cm-1": 25, "speed_km_per_s": 3.3, "lifetime_ps": 25, "percent_of_heat": 3.8}, {"branch": 2, "at": "q = (0, 0, 1/3)", "equivalent_wavevectors": 2, "frequency_cm-1": 31, "speed_km_per_s": 3.3, "lifetime_ps": 16, "percent_of_heat": 3.2}, {"branch": 2, "at": "q = (1/5, 0, −1/3)", "equivalent_wavevectors": 2, "frequency_cm-1": 47, "speed_km_per_s": 4.0, "lifetime_ps": 9.8, "percent_of_heat": 2.7}, {"branch": 3, "at": "q = (1/5, 0, 0)", "equivalent_wavevectors": 2, "frequency_cm-1": 58, "speed_km_per_s": 6.4, "lifetime_ps": 4.1, "percent_of_heat": 2.6}, {"branch": 3, "at": "q = (1/5, 1/9, 0)", "equivalent_wavevectors": 4, "frequency_cm-1": 73, "speed_km_per_s": 5.7, "lifetime_ps": 2.8, "percent_of_heat": 2.4}, {"branch": 3, "at": "q = (0, 1/9, 0)", "equivalent_wavevectors": 2, "frequency_cm-1": 47, "speed_km_per_s": 5.8, "lifetime_ps": 5.1, "percent_of_heat": 2.3}], "heat_capacity_weighted_anharmonic_linewidth_percent_of_frequency": 5.5, "cubic_forces_at_classical_thermal_displacements_percent_of_harmonic": 20, "four_phonon_percent_of_heat_carrying_phonons_scattering": 19, "tunnelling_percent_of_conductivity": 35}, "ground_state": {"method": "r²SCAN", "program": "dft", "energy_above_hull_meV_per_atom": 0, "magnetic_order": "none"}, "notes_on_the_results": {"notes": ["The direction of the lowest principal value lies 1° from the normal to a and b.", "The conductivity would be 18% higher without four-phonon scattering, and unchanged in the relaxation-time approximation.", "Our own correction for the longest sound waves, which phono3py's mesh samples poorly, gives 11% of the conductivity.", "The grains' walls are taken to scatter every phonon. The conductivity in grains includes 0.82 W/(m K) of tunnelling, which was calculated again with the walls' scattering added to the modes' widths. The values by axis within one grain include tunnelling.", "Tunnelling isn't calculated again for the mean values without four-phonon scattering and with one isotope of each element, but is held at 0.81 W/(m K).", "By the fitted force constants, the lowest optical mode at Γ is 58 cm⁻¹, moving the atoms mostly along a, with 50% of its kinetic energy on O (19% on O5 and 11% on O3), 36% on Si (19% on Si2 and 17% on Si1) and 14% on Na; and the lowest mode of the waves that double the cell, at q = (0, 0, 1/2), is 41 cm⁻¹, moving the atoms mostly along a, with 45% of its kinetic energy on O (13% on O5), 33% on Si (17% on Si2 and 16% on Si1) and 22% on Na (11% on Na1 and 11% on Na2). A mode can be low because its atoms are heavy, so these shares needn't show which atom is held most loosely.", "At 600 K its phonons are strongly damped. Heat then also shifts their frequencies, which is left out, and can change the value by a third or more.", "A separate calculation of its harmonic spectrum, by frozen waves, found no imaginary mode at its own wavevectors."]}, "run_times": {"this_property": ["Drawing of randomly displaced supercells: 5 s on 4 vCPUs (AMD EPYC).", "r²SCAN single point, 74 runs: from 7 s (108 atoms, 2 k-points) to 24 s (180 atoms, 2 k-points) on 16 vCPUs, summing to 17 min.", "r²SCAN DFPT permittivity and Born charges with their ground state (36 atoms, 24 k-points, further k-points of its own for the field's response): 23 s on 16 vCPUs (AMD EPYC).", "phono3py and FourPhonon, phonon Boltzmann transport with three-phonon scattering and randomly sampled four-phonon processes, after a fit of force constants to given forces (36 atoms, 135 three-phonon q-points): 14 min on 16 vCPUs (AMD EPYC).", "Together these used 8.4 vCPU-hours."]}}